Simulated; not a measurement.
{"subject": "Diffusion of one Ir adatom on α-quartz SiO₂(0001) with 9.7 geminal silanols per nm²", "series": ["Adatoms on α-quartz SiO₂(0001) with 9.7 geminal silanols per nm², in which the adatom changes"], "substrate": "The cell has H₂₈O₈₄Si₃₅ and one adatom, in 12.88 × 12.88 Å at 120°, and is 24.8 Å high. The slab was cut from the bulk crystal, with five planes of Si. Its lowest layers are held at the bulk's places, and their cut bonds are capped with OH. Its top was annealed with the learned potential PET-MAD-S 1.6, and r²SCAN+rVV10 then chose among several forms. Its lattice constants are r²SCAN+rVV10's. The clean slab was relaxed in each semilocal method, also from one random shake, which found nothing lower by over 0.02 eV.", "method": {"r²SCAN+rVV10": "Plane-wave PAW in the DFT code, with a cutoff of 570 eV (the middle of a smooth one), 2 × 2 k-points centred on Γ, Gaussian smearing of 0.01 eV extrapolated to zero, and a dipole correction. Spin is collinear, with a free moment. Each site and saddle is converged to 0.03 eV/Å on DFT's own forces, and each saddle's DFT curvature along its path is negative or nearly zero, unless a doubt says otherwise. Forces had an SCF tolerance of 1e-6 eV an atom, which is looser than the default. Each energy had the default, and the program's search for lower electronic states.", "rev-vdW-DF2": "Converged in the same way in the same cell, with a cutoff of 510 eV. Its points began at r²SCAN+rVV10's, and it had no search of its own for other sites or paths.", "PBEsol": "Converged in the same way in the same cell, with a cutoff of 510 eV. Its points began at r²SCAN+rVV10's, and it had no search of its own for other sites or paths.", "HSE06+D3(BJ)": "Single points on r²SCAN+rVV10's structures, at 510 eV, with the search for lower electronic states. D3 has its published weights, under which its coefficients can jump along a path, so the barriers are HSE06's without it. Only each route's highest saddle was repeated.", "search": "The learned potential PET-MAD-S v1.6.0, corrected to this case's 349 r²SCAN+rVV10 points, proposed the structures. From 14 unlike places it found 44 sites and traced 60 paths between sites. Exchange with the surface's atoms isn't covered. Every energy here is DFT's, but which sites a saddle joins, and the stability of each point in other directions, rest on that corrected potential. Two uncorrected potentials also relaxed starts on and between the surface's caps. DFT tried 4 proposals of theirs, which gave no site under the lowest until then. Routes that stop at a minimum beneath the surface weren't sought.", "left_out": "The energies have no zero-point or thermal part, and no spin–orbit coupling. The cell is neutral, and the surface has no defects but those named."}, "known_errors": ["Against 87 measured barriers on flat faces, mostly of metals, r²SCAN+rVV10's median error is 26% (0.08 eV), more often too high than too low, which misses our mark of 20%. Between cases that share an adatom or a substrate and differ by over 0.1 eV, it has the right order in 169 of 186 pairs, with a mean error of 47% of the mean difference. The measurements have errors too, and those of different laboratories sometimes differ severalfold. Only 9 of them aren't on metals (Ge(001), Si(001), TiO2(110), graphene), and there the median error is 31% (0.09 eV), or 26% in PBEsol.", "Against 26 measured adsorption energies of metal atoms, nearly all on metals, r²SCAN+rVV10's median error is 26% (0.53 eV; always guessing the measured median gives 15%), and it binds too strongly in 21. That misses our mark of 10%.", "A harder search from other starts, begun on another potential, was made for 19 random cases of this sort (4 slower ones, on the less symmetric faces above all, had not ended, and may do worse). It changed 1 of 18 barriers by over 0.03 eV (+0.12 eV), and 3 more had a value in only one of the searches. Rearranged structures are only met by chance, and it met one over 0.1 eV below the usual search's lowest in 4 of those cases. In one its lowest site was 0.1 eV (3%) lower.", "Thicker or wider slabs of this sort weren't tried with an adatom."], "meanings": "An adsorption energy is from the clean slab and the free atom, and is negative where the atom binds. A barrier for hopping is the highest saddle on the lowest route that was found from the adatom's lowest site to a copy of it, less that site's energy. A structure counts as rearranged, and not as a site, if an atom of the slab has left its place, or if the adatom lies over 2 Å below where it would touch the slab from above (by covalent radii). The capping O isn't counted in that height, so a site may lie between the caps or under them. At a site no such O has come off the slab. Hydrogen isn't counted in that height, and at a site the hydrogens may have turned, and one may have left its atom, by up to 4.2 Å.", "doubts": ["Some of these results are doubtful; see the notes after them."], "energies_eV": {"adsorption energy": {"r²SCAN+rVV10": -3.162, "rev-vdW-DF2": -3.291, "PBEsol": -3.819, "HSE06+D3(BJ)": -2.751}, "adsorption energy in the rearranged structure": {"r²SCAN+rVV10": -3.317}}, "not_found": ["r²SCAN+rVV10 has no barrier for hopping in the easiest direction, as its search ended with no route whose site and highest saddle it had both matched to converged ones."], "agreement_between_methods": ["The adsorption energy spans 1.068 eV among these 4 methods, or 33% of their mean size.", "They agree on the sign of each energy that more than one of them gives."], "sites_and_saddles_in_r²SCAN+rVV10": {"lowest site": {"nearest_neighbours_A": "1 H at 1.53, 1 O at 1.93, 1 O at 1.99, 1 Si at 2.34", "height_over_the_clean_slab's_outermost_atom_A": 0.16, "most_displaced_atom_of_the_slab_but_any_H_that_keeps_its_bond": "H, by 1.80 Å, with its neighbours 1 Ir at 1.53 Å", "adatom's_Bader_charge_e": 0.41, "adatom's_Hirshfeld_moment_muB": 0.77, "cell's_moment_muB": 1.0, "highest_filled_and_lowest_empty_level_at_the_sampled_k_points_from_the_vacuum_eV": {"r²SCAN+rVV10": [-6.26, -4.85], "HSE06+D3(BJ)": [-7.11, -4.25]}, "atoms_around_the_adatom_A": "Ir 0.00 0.00 0.00; H 1.21 -0.27 0.90; O 0.66 1.78 -0.35; O -0.49 -1.93 0.11; Si 0.95 -1.84 -1.10; H -1.42 -2.01 -0.21; O -2.28 0.54 -1.61; O 2.28 -1.09 -1.74; Si 0.01 3.02 -1.16; O 0.07 -2.20 -2.44; H 2.74 2.08 -0.19; O -3.07 -1.62 -0.50; O 1.81 -3.04 -0.40; O -0.90 2.58 -2.43; Si -1.92 1.44 -2.94; Si -3.65 -0.28 -1.20; O 1.37 0.56 -3.61; Si 2.68 -0.16 -2.99; H 1.36 -3.83 -0.05; O -0.91 3.98 -0.21"}, "rearranged structure": {"energy_over_the_lowest_site_eV": -0.155, "nearest_neighbours_A": "1 H at 1.53, 1 H at 1.54, 1 O at 1.94, 1 O at 1.95", "height_over_the_clean_slab's_outermost_atom_A": 0.18, "most_displaced_atom_of_the_slab_but_any_H_that_keeps_its_bond": "H, by 2.27 Å, with its neighbours 1 Ir at 1.54 Å", "adatom's_Bader_charge_e": 0.98, "adatom's_Hirshfeld_moment_muB": 0.68, "cell's_moment_muB": 1.0, "highest_filled_and_lowest_empty_level_at_the_sampled_k_points_from_the_vacuum_eV": {"r²SCAN+rVV10": [-6.5, -5.34]}, "atoms_around_the_adatom_A": "Ir 0.00 0.00 0.00; H -0.15 1.00 1.15; H 0.16 -1.18 0.98; O -1.85 -0.32 -0.49; O 1.90 0.42 -0.19; O -0.90 1.76 -1.65; Si -2.33 1.06 -1.21; Si 2.68 -0.59 -1.21; H 2.18 2.07 -0.26; O 1.61 -0.90 -2.40; H -2.26 -2.25 -0.05; O 0.12 -2.83 -1.68; O -1.85 -3.11 0.11; Si 0.57 -2.00 -2.98; O -3.15 2.06 -0.23; O 3.35 -1.87 -0.49; O 2.48 2.99 -0.41; O -0.73 -1.30 -3.64; Si -0.39 2.67 -2.93; H 2.92 -2.74 -0.31; Si -1.07 -3.79 -1.12; O -3.16 0.78 -2.55"}}, "clean_surface": {"band_edges_on_a_Γ_centred_3x3_mesh_from_the_vacuum_eV": {"r²SCAN+rVV10": [-8.37, -1.91], "HSE06+D3(BJ)": [-9.29, -1.64]}, "the_same_at_the_k_points_of_the_adatom's_runs,_which_can_miss_the_edges": {"r²SCAN+rVV10": [-8.36, -1.91], "HSE06+D3(BJ)": [-9.28, -1.64]}}, "free_atom": {"moment_muB": {"r²SCAN+rVV10": 3.0, "rev-vdW-DF2": 3.0, "PBEsol": 3.0, "HSE06+D3(BJ)": 3.0}}, "notes_on_the_results": {"doubts": ["The search in r²SCAN+rVV10 stopped at its limit of paths or time, with rival routes untraced, so a barrier may be too high.", "The search met a structure in which the atom has gone beneath the surface, or displaced or reacted with its atoms, and which is 0.15 eV lower in r²SCAN+rVV10. So any barriers are those of a metastable adatom, and the barrier to that structure, which wasn't calculated, may be lower.", "At the lowest site one O–H bond has gone from 0.98 to 2.47 Å, with that H 1.53 Å from the adatom. So the adsorption energy includes a partial or whole reaction with the surface, and a hop may break and remake such bonds."]}, "run_times": ["r²SCAN+rVV10 relaxation of a clean slab (147 atoms): 150 s on 16 vCPUs (AMD EPYC).", "search for sites and paths on the learned potential PET-MAD-S v1.6.0 (148 atoms): 9,221 s on 16 vCPUs (AMD EPYC).", "r²SCAN+rVV10 single points that steer the search in the DFT code, 42 runs (148 atoms): 115 to 752 s each on 16 vCPUs (AMD EPYC, AMD EPYC 9755, Intel Xeon, Intel Xeon 6975P-C).", "search for sites and paths on the learned potential PET-MAD-S v1.6.0, corrected to the DFT points so far, 8 runs (148 atoms): 20,115 to 26,647 s each on 16 vCPUs (AMD EPYC, Intel Xeon).", "r²SCAN+rVV10 points that settle a minimum, and its search for lower states, in the DFT code, 4 runs (148 atoms): 942 to 3,217 s each on 16 vCPUs (AMD EPYC, Intel Xeon).", "r²SCAN+rVV10 points that settle a saddle, and its search for lower states, in the DFT code, 4 runs (148 atoms): 404 to 1,104 s each on 16 vCPUs (AMD EPYC, Intel Xeon).", "search for sites between the caps, on the learned potential PET-MAD-S v1.6.0 (148 atoms): 235 s on 16 vCPUs (AMD EPYC).", "search for sites between the caps, on the learned potential PET-OMat-S v1.0.0 (148 atoms): 235 s on 16 vCPUs (AMD EPYC).", "r²SCAN+rVV10 single points that steer the search in the DFT code, 33 runs (148 atoms): 13 to 30 s each on one H100.", "r²SCAN+rVV10 points that settle a minimum, and its search for lower states, in the DFT code, 10 runs (148 atoms): 62 to 120 s each on one H100.", "r²SCAN+rVV10 points that settle a saddle, and its search for lower states, in the DFT code, 14 runs (148 atoms): 49 to 167 s each on one H100.", "r²SCAN+rVV10 single point of a clean slab, with the search for lower states, in the DFT code (147 atoms): 100 s on 16 vCPUs (AMD EPYC).", "r²SCAN+rVV10 states of a free atom in the DFT code (1 atoms): 242 s on 8 vCPUs (AMD EPYC).", "r²SCAN+rVV10 single point of a clean slab, for its band edges, in the DFT code (147 atoms): 8 s on one H200.", "rev-vdW-DF2 relaxation of a clean slab, 2 runs (147 atoms): 79 to 175 s each on 16 vCPUs (AMD EPYC).", "rev-vdW-DF2 points that settle a minimum, and its search for lower states, in the DFT code, 2 runs (148 atoms): 55 to 70 s each on one H100.", "PBEsol relaxation of a clean slab, 2 runs (147 atoms): 68 to 172 s each on 16 vCPUs (AMD EPYC).", "PBEsol points that settle a minimum, and its search for lower states, in the DFT code, 2 runs (148 atoms): 61 to 132 s each on one H100.", "rev-vdW-DF2 single point of a clean slab, with the search for lower states, in the DFT code (147 atoms): 112 s on 16 vCPUs (AMD EPYC).", "rev-vdW-DF2 states of a free atom in the DFT code (1 atoms): 81 s on 8 vCPUs (AMD EPYC).", "PBEsol single point of a clean slab, with the search for lower states, in the DFT code (147 atoms): 172 s on 16 vCPUs (AMD EPYC).", "PBEsol states of a free atom in the DFT code (1 atoms): 33 s on 8 vCPUs (AMD EPYC).", "HSE06+D3(BJ) single point of a clean slab, with the search for lower states, in the DFT code (147 atoms): 44 s on one H100.", "HSE06+D3(BJ) states of a free atom in the DFT code (1 atoms): 86 s on 8 vCPUs (AMD EPYC).", "HSE06+D3(BJ) single point of a clean slab, for its band edges, in the DFT code (147 atoms): 13 s on one H100.", "HSE06+D3(BJ) single points, with the search for lower states, in the DFT code (148 atoms): 50 s on one H100."]}